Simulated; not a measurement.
{"formula": "Sr2MgAsP", "space_group": "Cmc2_1", "property": "infrared spectrum", "method": {"name": "r²SCAN+rVV10, from the harmonic vibrations at Γ and the Born charges, with the response to a field in r²SCAN", "program": "dft", "known_error": "In our tests of r²SCAN on 200 measured infrared and Raman lines of 41 crystals, half of the frequencies were within 1.6% and nine in ten within 7%, soft ones worst, but no intensity was compared with a measurement."}, "notes": ["By symmetry, the optical modes are 5A2, seen in Raman spectra alone; and 9A1 + 4B1 + 9B2, seen in both Raman and infrared spectra.", "Only a few kinds of bond are examined in naming a mode's motion, so it may also stretch others.", "The lines are at their harmonic, transverse frequencies. Stability away from Γ wasn't calculated. Intensities are areas, averaged over directions and for a mole of the formula as it's written. A relative one has the largest as 100, and is null where symmetry forbids the line. Brackets give the direction of the field that is absorbed. Only the main shares of the kinetic energy are given.", "The remaining notes are on the crystal's structure and ground state.", "The gap in r²SCAN+rVV10 is typically 20 to 30% too narrow, by our tests."], "values": {"infrared_active_lines": 22, "strongest_line_cm-1": 320, "its_intensity_km_per_mol": 439, "total_intensity_km_per_mol": 1944, "highest_polar_longitudinal_frequency_cm-1": 358, "lines": [{"frequency_cm-1": 80, "symmetry": "A1 (∥ c)", "relative_intensity": 2, "raman_active": true, "kinetic_energy": "Sr 58%, As 33%"}, {"frequency_cm-1": 87, "symmetry": "A2", "relative_intensity": null, "raman_active": true, "kinetic_energy": "Sr 91%"}, {"frequency_cm-1": 89, "symmetry": "B1 (∥ a)", "relative_intensity": 3, "raman_active": true, "kinetic_energy": "Sr 90%"}, {"frequency_cm-1": 95, "symmetry": "B2 (∥ b)", "relative_intensity": 0, "raman_active": true, "kinetic_energy": "Sr 80%"}, {"frequency_cm-1": 97, "symmetry": "A1 (∥ c)", "relative_intensity": 0, "raman_active": true, "kinetic_energy": "Sr 91%"}, {"frequency_cm-1": 109, "symmetry": "A1 (∥ c)", "relative_intensity": 0, "raman_active": true, "kinetic_energy": "Sr 84%"}, {"frequency_cm-1": 114, "symmetry": "A2", "relative_intensity": null, "raman_active": true, "kinetic_energy": "Sr 98%"}, {"frequency_cm-1": 131, "symmetry": "B2 (∥ b)", "relative_intensity": 31, "raman_active": true, "kinetic_energy": "Sr 63%, As 33%"}, {"frequency_cm-1": 133, "symmetry": "A2", "relative_intensity": null, "raman_active": true, "kinetic_energy": "As 93%"}, {"frequency_cm-1": 134, "symmetry": "B2 (∥ b)", "relative_intensity": 12, "raman_active": true, "kinetic_energy": "Sr 55%, As 23%, P 16%"}, {"frequency_cm-1": 144, "symmetry": "A1 (∥ c)", "relative_intensity": 1, "raman_active": true, "kinetic_energy": "As 61%, Sr 37%"}, {"frequency_cm-1": 145, "symmetry": "B2 (∥ b)", "relative_intensity": 12, "raman_active": true, "kinetic_energy": "Sr 67%, As 23%"}, {"frequency_cm-1": 151, "symmetry": "A1 (∥ c)", "relative_intensity": 32, "raman_active": true, "kinetic_energy": "As 51%, Sr 43%"}, {"frequency_cm-1": 152, "symmetry": "B1 (∥ a)", "relative_intensity": 33, "raman_active": true, "kinetic_energy": "As 66%, Sr 28%"}, {"frequency_cm-1": 161, "symmetry": "B2 (∥ b)", "relative_intensity": 0, "raman_active": true, "kinetic_energy": "As 62%, Sr 36%"}, {"frequency_cm-1": 164, "symmetry": "A2", "relative_intensity": null, "raman_active": true, "kinetic_energy": "P 57%, Mg 39%"}, {"frequency_cm-1": 174, "symmetry": "B1 (∥ a)", "relative_intensity": 29, "raman_active": true, "kinetic_energy": "P 46%, Mg 29%, Sr 24%"}, {"frequency_cm-1": 183, "symmetry": "A1 (∥ c)", "relative_intensity": 24, "raman_active": true, "kinetic_energy": "Mg 48%, P 40%"}, {"frequency_cm-1": 199, "symmetry": "A1 (∥ c)", "relative_intensity": 1, "raman_active": true, "kinetic_energy": "Mg 50%, P 25%"}, {"frequency_cm-1": 204, "symmetry": "B2 (∥ b)", "relative_intensity": 7, "raman_active": true, "kinetic_energy": "P 47%, As 23%, Mg 22%"}, {"frequency_cm-1": 227, "symmetry": "B2 (∥ b)", "relative_intensity": 12, "raman_active": true, "kinetic_energy": "P 42%, Mg 27%, Sr 26%"}, {"frequency_cm-1": 236, "symmetry": "A1 (∥ c)", "relative_intensity": 72, "raman_active": true, "kinetic_energy": "P 79%"}, {"frequency_cm-1": 248, "symmetry": "B2 (∥ b)", "relative_intensity": 22, "raman_active": true, "kinetic_energy": "P 55%, Mg 38%"}, {"frequency_cm-1": 285, "symmetry": "B2 (∥ b)", "relative_intensity": 43, "raman_active": true, "kinetic_energy": "Mg 76%, P 22%", "motion": "stretches Mg–P"}, {"frequency_cm-1": 303, "symmetry": "A1 (∥ c)", "relative_intensity": 6, "raman_active": true, "kinetic_energy": "Mg 64%, P 30%", "motion": "stretches Mg–P"}, {"frequency_cm-1": 320, "symmetry": "B1 (∥ a)", "relative_intensity": 100, "raman_active": true, "kinetic_energy": "Mg 60%, P 40%", "motion": "stretches Mg–P"}, {"frequency_cm-1": 321, "symmetry": "A2", "relative_intensity": null, "raman_active": true, "kinetic_energy": "Mg 60%, P 40%", "motion": "stretches Mg–P"}]}, "structure": {"cell": {"a": 4.363, "b": 16.485, "c": 7.674}, "sites": [["Sr", "4a", 0, 0.0396, 0], ["Sr", "4a", 0, 0.2067, 0.3433], ["Mg", "4a", 0, 0.4039, 0.1506], ["As", "4a", 0, 0.4388, 0.7984], ["P", "4a", 0, 0.1701, 0.7307]], "relaxed_in": "r²SCAN+rVV10", "starting_structure": "a calculated one from the Open Quantum Materials Database"}, "ground_state": {"method": "r²SCAN+rVV10", "program": "dft", "energy_above_hull_meV_per_atom": 0, "magnetic_order": "none"}, "notes_on_the_results": {"notes": ["The Born charges, as means over directions and each element's atoms, are 2.19 for Sr, 1.70 for Mg, −2.99 for As and −3.09 for P. A line's dipole needn't follow from the mean Born charges, since their principal values run from 1.52 to 3.00 for Sr."]}, "run_times": {"this_property": ["r²SCAN+rVV10 finite-difference Γ-point phonons with their ground state (10 atoms, 48 k-points): 69 s on 16 vCPUs (AMD EPYC).", "r²SCAN DFPT permittivity and Born charges with their ground state (10 atoms, 48 k-points, 162-point k-mesh for the density and further k-points of its own for the field's response): 62 s on 16 vCPUs (AMD EPYC).", "Together these used 35 vCPU-minutes."]}}